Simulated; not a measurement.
{"formula": "ScFeZn", "space_group": "Imma", "property": "plasma frequency and Fermi velocity", "method": {"name": "r²SCAN", "program": "The DFT code and BoltzTraP2 26.3.1", "known_error": "In our tests on 28 metals, its plasma frequencies missed the measured ones by 13% in the median and were mostly too high, most of all in the magnets Fe and FeSn, at 1.7 and 2.6 times the measured."}, "notes": ["BoltzTraP2 interpolated the bands from 270 irreducible k-points. The sums over the Fermi surface are at 300 K, without spin–orbit coupling. The plasma frequency is Drude's, unscreened. All electrons are taken to have one mean free path λ, which isn't calculated. Correlations that make electrons heavier are left out.", "These are the figures of the magnetic order that is given, and can change much with that order.", "The remaining notes are on the crystal's structure and ground state.", "r²SCAN puts the magnetic metals Cr, Fe and Co too low in energy beside many of their compounds, so one that has been made can seem unstable, most of all where that element is among its competing phases.", "r²SCAN can give a metal moments that are too large, or that the real one lacks, and can choose the wrong order."], "caution": "The crystal's structure or ground state is in some doubt; see the notes after the results.", "values": {"plasma_frequency_eV": 2.36, "rms_fermi_velocity_1e5_m_per_s": 2.29, "resistivity_times_mean_free_path_1e-16_ohm_m2": 22.2, "lowest_plasma_frequency_eV": 1.54, "highest_plasma_frequency_eV": 3.12, "resistivity_times_mean_free_path_along_best_axis_1e-16_ohm_m2": 13.6, "resistivity_times_mean_free_path_along_worst_axis_1e-16_ohm_m2": 45.6}, "structure": {"cell": {"a": 5.053, "b": 5.14, "c": 7.247}, "sites": [["Sc", "4e", 0, 0.25, 0.6171], ["Fe", "4c", 0.25, 0.25, 0.25], ["Zn", "4a", 0, 0, 0]], "relaxed_in": "r²SCAN", "starting_structure": "a calculated one from the Alexandria database"}, "ground_state": {"method": "r²SCAN", "program": "dft", "energy_above_hull_meV_per_atom": 91, "magnetic_order": "antiferromagnetic"}, "notes_on_the_results": {"notes": ["The plasma frequency is 3.12 eV along b, 2.15 along a and 1.54 along c, with a root mean square of 2.36. On their own k-mesh, these sums have 0.64 states per eV and atom at the Fermi level.", "The resistivity times λ is 13.6 × 10⁻¹⁶ Ω m² along b, 25.2 along a and 45.6 along c, with a harmonic mean of 22.2.", "The remaining notes are on the crystal's structure and ground state.", "In its magnetic order, a distortion shifts atoms by up to 0.02 Å, which is averaged out in the structure that is given."]}, "run_times": {"this_property": ["r²SCAN single point with band energies, 5 runs (24 atoms, 240 k-points, spin-polarised): from 63 s (bands at 48 k-points) to 3.0 min (bands at 320 k-points) on 16 vCPUs, summing to 9.7 min.", "BoltzTraP2, band interpolation and Boltzmann transport, 3 runs (24 atoms): from 4 s (30 bands, 48 irreducible k-points) to 6 s (32 bands, 270 irreducible k-points) on 4 vCPUs (Intel Xeon), summing to 15 s.", "Together these used 2.6 vCPU-hours."]}}